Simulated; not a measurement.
{"formula": "Ba2SrSeO6", "space_group": "Fm-3m", "property": "point defect", "of": {"defect": "La on Ba's site"}, "method": {"name": "r²SCAN supercell at one k-point, searched from several starting structures in PBEsol, relaxed in VASP, given its energies by single points in our DFT code, corrected for its size, and set against HSE06's band edges", "program": "VASP 6.6.1 for the supercells' structures, with our DFT code for their energies, our DFT code for the band edges and the permittivity, and pydefect 0.10.1 for the correction", "known_error": "Twenty donors' levels were 0.15 eV from measured ones on average, but the seven deeper than 0.1 eV were 0.4 off and the worst 1.4; formation energies were 0.5 eV off for Schottky and Frenkel pairs, nearly all in halides, and a like calculation of neutral oxygen vacancies was 0.8 eV off. All those tests but the oxygen vacancies' had VASP's energies for the supercells, and not our DFT code's. The cells weren't relaxed again in our DFT code, which would usually change the energies only slightly."}, "notes": ["Where La has a partly filled d or f shell, its levels are less sure, since r²SCAN misplaces such a shell.", "This La has its usual valence at a charge of +1, so at −1 and −3 the last electrons may be trapped on the host's atoms beside it. Only the nearest neighbours are listed, so longer bonds may be left out. HSE06 often makes so wide a gap too narrow, by a few tenths of an eV or, in the widest, by over 2 eV, so levels may lie further from one edge or both than is given, and one just inside the true gap may be missed. The edges' error also passes into the formation energies of charged states, and of those with a shallow or localised carrier.", "The remaining notes are on the crystal's structure and ground state.", "The gap in r²SCAN is typically 20 to 30% too narrow, by our tests."], "caution": "Some of these results are doubtful; see the notes after them.", "structure": {"cell": {"a": 8.379}, "sites": [["Ba", "8c", 0.25, 0.25, 0.25], ["Sr", "4a", 0, 0, 0], ["Se", "4b", 0.5, 0.5, 0.5], ["O", "24e", 0.2838, 0, 0]], "relaxed_in": "r²SCAN", "starting_structure": "a calculated one from the Materials Project"}, "values": {"host_band_gap_eV": 4.57, "stable_charges": null, "transition_levels": [{"charges": "+1/0", "above_valence_band_eV": null, "below_conduction_band_eV": null}], "formation_energy_with_fermi_level_at_valence_band_top_eV": {"+1": -0.51, "0": null}, "formation_energy_with_fermi_level_in_mid_gap_eV": 1.77, "growth_for_these_energies": {"favours_the_defect": "most", "chemical_potentials_from_elements_at_0_K_eV": {"La": -7.56, "Ba": -4.7}, "in_equilibrium_with": ["O₂ gas at 1000 K and 1 bar", "solid SrO from the Materials Project", "solid La₂O₃ from the Materials Project", "solid BaSeO₃ from the Materials Project"]}}, "ground_state": {"method": "r²SCAN", "program": "our DFT code", "energy_above_hull_meV_per_atom": 0, "magnetic_order": "none"}, "notes_on_the_results": {"notes": ["Charges from +1 to −3 were calculated, in a supercell of 60 atoms whose images lie 10.3 Å apart. There, at one mean-value k-point, away from Γ, VASP relaxed 19 defect structures with PBEsol, and then, with r²SCAN, the best at each charge that the defect held. A relaxation stops, often at its first step in the second functional, once it is predicted to gain under 4 meV more in the first or 8 meV in the second, and that gain is counted. One that runs out of steps may have up to 50 meV left. The size correction (after Kumagai and Oba) uses a static permittivity of 16.8.", "Aligned by the mean electrostatic potential, HSE06's valence-band top lies 0.82 eV below r²SCAN's, and its conduction-band bottom 0.38 eV above r²SCAN's, whose gap is 3.37 eV with the supercell's settings. Unless it is said below, a deep level stays put while those edges move, so its depth changes by that edge's shift.", "The formation energies and levels are from single points in our DFT code with r²SCAN, at the same k-point, on the structures that VASP relaxed: the perfect cell's and the defect's at charges of +1, 0, −1, −2 and −3. The elements' energies are our DFT code's too, as the chemical potentials are. The structures, the spins, the orbitals that decide which states count, the trapped electron's binding and the relaxation that follows a capture are VASP's. So are r²SCAN's own gap and band edges above.", "The level (+1/0) isn't settled: at a charge of 0, the search for a trapped electron found only one that has at most a quarter of its orbital on any one atom, and whose depth this method can't give. Such a carrier can still be a small polaron that one atom shares with its neighbours. By r²SCAN or r²SCAN+rVV10, with the self-interaction taken out, most that we examined had over two thirds of their orbital on seven atoms.", "At a charge of +1, it has 12 O at 2.80 to 2.91 Å, 4 Se at 3.52 to 3.57 Å and 4 Sr at 3.68 to 3.70 Å, where Ba had 12 O at 2.98 Å, 4 Sr at 3.63 Å and 4 Se at 3.63 Å. At a charge of −1, it has 9 O at 2.25 to 3.15 Å, 4 Se at 3.47 to 3.73 Å and 4 Sr at 3.60 to 3.81 Å, where Ba had 12 O at 2.98 Å, 4 Sr at 3.63 Å and 4 Se at 3.63 Å (of which 3 O are now 3.26 to 3.32 Å away), and 2 O atoms have moved 0.7 Å towards the defect's site. At a charge of −3, it has 8 O at 2.23 to 3.11 Å, 3 Se at 3.48 to 3.61 Å and 4 Sr at 3.56 to 3.82 Å, where Ba had 12 O at 2.98 Å, 4 Sr at 3.63 Å and 4 Se at 3.63 Å (of which 1 Se is now 3.86 Å away and 4 O are now 3.18 to 3.36 Å away), and 3 O atoms have moved 0.6 to 0.8 Å towards the defect's site.", "The following capture's numbers are only for information, and aren't settled, since the energy of one of its two charges isn't. At a charge of −3 the defect can capture a hole from the valence-band top, which frees 3.51 eV. The atoms then move, by 3.2 amu^½ Å in mass-weighted distance, and give 1.02 eV to phonons, so the emission peaks at 2.49 eV. Of that relaxation, 0.39 eV is the correction for the cell's size, mostly for the ions' polarisation beyond it. The motion and its forces are only those within the cell. By the forces that set off that motion, the phonons' mean energy is 46 meV, and so the Huang–Rhys factor is 22. That makes the band 0.51 eV wide at half its height in the cold, and 0.61 eV at 300 K. The two states' parabolas cross 1.5 eV up, which is the classical barrier to capture without light. Any error in HSE06's gap passes into these energies. This capture is at the level (−2/−3), 3.51 eV above the valence-band top and 1.06 eV below the conduction-band bottom. That isn't among the levels above, since the state at a charge of −2 misses being stable by 0.31 eV where it comes nearest. In that state, with one unpaired electron and 79% of the atoms' spin on one Se and four O, it has 8 O at 2.27 to 3.10 Å, 4 Se at 3.47 to 3.81 Å and 4 Sr at 3.57 to 3.82 Å, where Ba had 12 O at 2.98 Å, 4 Sr at 3.63 Å and 4 Se at 3.63 Å (of which 4 O are now 3.18 to 3.32 Å away).", "These further numbers aren't settled. A state at a charge of 0 isn't counted, since a carrier might trap itself more deeply. If it is counted, then by r²SCAN's own states, at +1, 0, −1, −2 and −3, the metastable (+1/0) lies 0.96 eV below the conduction-band bottom. At a charge of 0 the search for a trapped electron found one that is bound by 1.39 eV, but only 24% of it lies on its leading atom. The distortion that traps the electron costs 1.54 eV, so that its light would peak at 1.64 eV.", "At a charge of −1, but for the move of the conduction-band bottom to HSE06's, electrons are bound hardly more deeply than in the perfect crystal, if at all, and may lie on the host. So that charge isn't counted. At a charge of −3, but for the move of the conduction-band bottom to HSE06's, electrons are bound hardly more deeply than in the perfect crystal, if at all, and may lie on the host. So that charge isn't counted. Whether a charge more negative than 0 is stable isn't known, since that turns on an energy that this method can't give.", "These numbers aren't settled, and are only for information. The charges that came out stable are +1, −1 and −3. With the Fermi level at the valence-band top, the formation energy came out at 4.03 eV or less at a charge of 0, 6.03 eV at −1, 10.16 eV at −2 and 13.67 eV at −3. A bound isn't a run's energy, but that of the next charge with a weakly bound carrier added. Counted from the valence-band top, the runs put the level (+1/−1) at 3.27 eV and the level (−1/−3) at 3.82 eV.", "O₂ is taken as no richer than at 1000 K and 1 bar, and all else is at 0 K. With the Fermi level less than 0.51 eV above the valence-band top its energy is below zero, so it would form until it had pushed the Fermi level back."]}, "run_times": {"this_property": ["Our DFT code, r²SCAN single point, 7 runs: from 4 s (10 atoms, 4×4×4 k-mesh) to 86 s (60 atoms, 1 k-point, spin-polarised) on 4 vCPUs, summing to 4.2 min.", "Our DFT code, HSE06 single point with band energies (10 atoms, 4×4×4 k-mesh, bands at 1 k-point): 20 s on 16 vCPUs (Intel Xeon).", "Our DFT code, r²SCAN single point with band energies (10 atoms, 5×5×5 k-mesh, bands at 4 k-points): 9 s on 4 vCPUs (Intel Xeon).", "Our DFT code, r²SCAN DFPT Γ-point phonons, permittivity and Born charges with their ground state (10 atoms, 4×4×4 k-mesh, further k-points of its own for the field's response): 54 s on 4 vCPUs (Intel Xeon Platinum 8488C).", "pydefect, finite-size charge corrections, 26 runs: 1 to 4 s each on 4 vCPUs (AMD EPYC), summing to 61 s.", "Its runs, timed or not, include those on the perfect crystal, and any on an element, but not those behind its hull of competing phases."]}}